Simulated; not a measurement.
{"step": "CH3C(C)NC(CH3)NC(CH2)CH2* → CH3C(N)NC(CH2)CH2* + CH3CC*", "face": "Cu(111)", "about": "Part of a network of reactions for the thermal atomic layer deposition of Cu on itself. The slab was cut from the crystal at rev-vdW-DF2's lattice (a = 3.608 Å), and is 6.2 Å thick, with its lowest 50% of atoms held. In rev-vdW-DF2's tests of this slab with Cl, CO and an adatom, a finer k-mesh than the energies' moved an energy of adsorption by up to 0.02 eV (1.4%), a wider cell (where the site was the same) by 0.03 eV (2.2%), and more held layers by 0.04 eV (3.0%), where the percentages are of those energies' mean size.", "method": "Plane-wave PAW DFT in our DFT code. rev-vdW-DF2 made the structures and vibrations, from starts that learned potentials proposed, and r²SCAN+rVV10, optB88-vdW and RPBE are single points on those structures. optB88-vdW is close kin to rev-vdW-DF2, so their agreement shows little, and RPBE has no dispersion, so it binds large fragments too weakly. A star marks what is adsorbed. Each fragment is alone in its cell on a clean face, where a film that grows is crowded and rough. Energies are electronic, with no zero-point energy unless they say so. The slab is Cu100, with its lowest 50 atoms held, in a cell of 1.41 nm² by 25 Å, with a dipole correction. Its k-mesh is 2×2 shifted for structures and 3×3 shifted for energies, which are extrapolated from a Gaussian smearing of 0.2 eV. Each energy had a search for lower electronic states. rev-vdW-DF2's also tested for a magnet, and the other methods have spin only where it found one. Wavenumbers are with the slab held still, so by the reduced mass the stretch of a bond to one of its atoms is too low, by up to about half where that atom is much the lighter. Reactants and products are each at their lowest found, and apart, from runs that aren't among those timed here. Atoms count as bonded within 1.22 times the sum of their covalent radii plus 0.1 Å, and hollows of different stacking aren't told apart.", "search": "The learned potential PET-MAD began 18 scans and 40 guesses with the bonds half made, and refined the lowest, which it also tried at 24 other places. Another learned potential climbed from 32 copies of the lowest tops. DFT tried 3 of the lowest paths, and a lower one may exist. Moves between sites and conformers are taken to be faster than the step. One calculator jumped between all these structures, which is the likely cause of any warning on its trajectory's energy.", "known_errors": ["Against 15 barriers of small molecules on Ru, Rh, Ir and NiAl, derived from measurements (three are those of functionals that match molecular beams, one of them RPBE), the mean absolute error was 0.41 eV (46% of the mean size) in rev-vdW-DF2, 0.50 (55%) in r²SCAN+rVV10, 0.35 (39%) in optB88-vdW and 0.16 (18%) in RPBE. On average rev-vdW-DF2 put the 7 from the gas 0.56 eV (77%) too low, the 5 splittings on the surface 0.29 eV (31%) too low and the 3 recombinations 0.28 eV (22%) too high. In rev-vdW-DF2, 29 differences between them of over 0.2 eV (0.87 on average) were 58% off, and 86% had the right sign. So rev-vdW-DF2 missed our pass mark (0.2 eV and 25%, with differences under 50% off and 85% right in sign). RPBE met it. Trends between faces are barely tested. No measured case had a halogen, a precursor or a large ligand, or was on Mo or a silicide.", "A random 162 steps were searched again on PET-MAD alone, about three times as hard and from another seed. In rev-vdW-DF2 its top was over 0.1 eV lower (about 14% of a typical barrier) in 24, and that much higher in 11. Only 10 of the lower ones were converged saddles that lead to the products, and those were at most 0.5 eV lower.", "As a test of the program alone, VASP made r²SCAN+rVV10 single points on the same structures for 1099 steps of smaller fragments without spin. Its barriers differed from our DFT code's by a mean 0.004 eV (0.6% of their mean size), and by at most 0.03."], "outcome": "The top is a saddle that was converged on DFT's forces, with a negative curvature along its mode. DFT relaxations from its two sides gave the structures before and after it. Those could stop at 0.05 eV/Å, so either may be a shelf and no true minimum.", "top_above_the_reactants_eV": {"rev-vdW-DF2": 1.01, "r²SCAN+rVV10": 0.93, "optB88-vdW": 0.97, "RPBE": 1.06, "range": "0.13 eV, 13% of their mean size (0.08 eV without RPBE)"}, "reaction_energy_eV": {"rev-vdW-DF2": 0.26, "r²SCAN+rVV10": 0.17, "optB88-vdW": 0.19, "RPBE": -0.08, "range": "0.34 eV, 194% of their mean size (0.09 eV without RPBE)", "signs": "differ, but only by RPBE's"}, "rates": {"about": "By transition-state theory, at kT/h over the highest in free energy of the top and the two sides, with no tunnelling, diffusion or count of equivalent paths. Where two fragments meet, a constant is per site, and is to be multiplied by both coverages. The adsorbate's atoms vibrate harmonically on a rigid slab, with imaginary modes and those under 50 cm⁻¹ raised to that, which understates the entropy of what is loosely bound.", "°C": [200, 300, 400], "forward": {"rev-vdW-DF2_zero_point_change_to_the_top_eV": -0.08, "rev-vdW-DF2_prefactor_over_the_top_at_300_°C_per_s": "1.3e+13", "log10_rate_constant_per_s": {"rev-vdW-DF2": [3.2, 5.0, 6.3], "r²SCAN+rVV10": [4.0, 5.6, 6.8], "optB88-vdW": [3.6, 5.3, 6.6], "RPBE": [2.6, 4.5, 5.9], "range": [1.4, 1.1, 0.9], "range_without_RPBE": [0.8, 0.6, 0.5]}}, "backward": {"rev-vdW-DF2_zero_point_change_to_the_top_eV": 0.01, "rev-vdW-DF2_prefactor_over_the_top_at_300_°C_per_s": "1.1e+11", "log10_rate_constant_per_s": {"rev-vdW-DF2": [3.1, 4.4, 5.4], "r²SCAN+rVV10": [2.9, 4.3, 5.3], "optB88-vdW": [2.7, 4.1, 5.1], "RPBE": [-1.2, 0.9, 2.4], "range": [4.3, 3.5, 3.0], "range_without_RPBE": [0.4, 0.3, 0.3]}}}, "in_rev-vdW-DF2": {"apart": {"CH3C(C)NC(CH3)NC(CH2)CH2*": "C to 3 Cu; N to 1 Cu (×2); C to 1 Cu (×2)", "CH3C(N)NC(CH2)CH2*": "C to 1 Cu (×2); N to 3 Cu", "CH3CC*": "C to 3 Cu; C to 1 Cu"}, "along_the_path": {"before": {"eV_against_the_top_on_the_structures_mesh": -0.86, "parting_C2–N7_Å": 1.45, "bonded": "C to 3 Cu; C to 1 Cu (×3); N to 2 Cu; N to 1 Cu"}, "top": {"eV_against_the_top_on_the_structures_mesh": 0.0, "parting_C2–N7_Å": 2.12, "bonded": "C to 3 Cu; C to 1 Cu (×3); N to 2 Cu; N to 1 Cu"}, "after": {"eV_against_the_top_on_the_structures_mesh": -0.53, "parting_C2–N7_Å": 3.93, "bonded": "C to 3 Cu; N to 3 Cu; N to 1 Cu; C to 1 Cu (×3)"}}, "at_the_top": {"bonds_to_the_slab_Å": {"C1–Cu(s)": [1.95, 2.0, 2.05], "C2–Cu(s)": [2.18], "N7–Cu(s)": [2.0, 2.11], "N13–Cu(s)": [2.0], "C15–Cu(s)": [2.06], "C18–Cu(s)": [2.13]}, "own_bonds_Å": {"C1–C2": 1.3, "C2–C3": 1.47, "N7–C8": 1.32, "C8–C9": 1.51, "C8–N13": 1.36, "N13–C14": 1.39, "C14–C15": 1.45, "C14–C18": 1.43}, "bader_charge_e": -1.4, "bader_charges_e": {"C1": -0.41, "C2": -0.17, "C3": 0.07, "N7": -1.06, "C8": 0.97, "C9": 0.02, "N13": -1.12, "C14": 0.37, "C15": -0.17, "C18": -0.17}, "work_function_eV": {"clean": 5.04, "with_it": 4.23}, "d_band_centre_of_the_bonded_atoms_when_clean_eV": -2.45, "largest_move_of_a_slab_atom_Å": 0.18, "wavenumbers_cm-1": "277i 66 77 102 108 167 178 185 214 218 239 250 295 300 313 328 388 410 439 457 526 572 583 647 649 715 800 808 881 917 934 978 984 992 998 1012 1041 1247 1282 1300 1340 1343 1384 1405 1414 1419 1427 1433 1441 1684 2928 2950 2987 3005 3008 3009 3031 3049 3080 3114", "structure_Å": "C1 0.00 0.00 1.33; C2 -0.04 -1.08 2.05; C3 -0.74 -1.81 3.12; H4 -0.28 -1.60 4.10; H5 -0.71 -2.89 2.95; H6 -1.79 -1.48 3.17; N7 1.60 -2.35 1.62; C8 2.68 -2.41 2.39; C9 2.62 -1.85 3.79; H10 1.91 -2.45 4.38; H11 2.26 -0.82 3.78; H12 3.60 -1.90 4.29; N13 3.80 -3.06 1.96; C14 5.07 -2.55 2.18; C15 6.16 -3.50 2.13; H16 7.12 -3.12 2.52; H17 5.91 -4.50 2.49; C18 5.29 -1.15 2.23; H19 4.47 -0.49 2.51; H20 6.28 -0.81 2.55; Cu(s) -1.37 0.87 0.16; Cu(s) -0.20 -1.47 -0.09; Cu(s) 1.23 0.86 0.08; Cu(s) 1.18 -3.62 0.13; Cu(s) 2.49 -1.37 -0.02; Cu(s) 3.74 -3.70 0.06; Cu(s) 6.38 -3.65 0.09; Cu(s) 5.10 -1.28 0.11"}}, "notes": ["Whatever has over nine atoms other than H is in a wider cell than the rest. Each energy is taken against its own cell's clean slab."], "run_times": ["a search for a fragment's poses with the learned potential PET-MAD (120 atoms): 1,784 s on 16 vCPUs (Intel Xeon).", "a search for a step's saddles with the learned potential PET-MAD (120 atoms): 1,253 s on 16 vCPUs (AMD EPYC).", "rev-vdW-DF2 search for a saddle and its ends in our DFT code, with the learned potential PET-MAD choosing the steps (120 atoms): 2,240 s on 16 vCPUs (AMD EPYC).", "rev-vdW-DF2 relaxation of a slab in our DFT code (100 atoms): 52 s on 16 vCPUs (AMD EPYC).", "rev-vdW-DF2 single point on a slab in our DFT code, with a search for lower electronic states, 3 runs (100 to 120 atoms): 39 to 812 s each on 16 vCPUs (AMD EPYC, Intel Xeon).", "r²SCAN+rVV10 single point on a slab in our DFT code, with a search for lower electronic states, 2 runs (100 to 120 atoms): 264 to 318 s each on 16 vCPUs (AMD EPYC).", "optB88-vdW single point on a slab in our DFT code, with a search for lower electronic states, 2 runs (100 to 120 atoms): 157 to 194 s each on 16 vCPUs (AMD EPYC, Intel Xeon).", "RPBE single point on a slab in our DFT code, with a search for lower electronic states, 2 runs (100 to 120 atoms): 118 to 134 s each on 16 vCPUs (AMD EPYC, Intel Xeon).", "searches for saddles and their ends with a learned potential, and not DFT (120 atoms): 28 s on one shared H100.", "rev-vdW-DF2 force constants of an adsorbate by finite differences in our DFT code, 4 runs (120 atoms): 1,656 to 3,445 s each on 16 vCPUs (Intel Xeon)."]}